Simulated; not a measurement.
{"formula": "SrCrRhP2", "space_group": "I-4m2", "property": "magnetocrystalline anisotropy and orbital moments", "method": {"name": "r²SCAN with spin–orbit coupling, in the projected form, by second variation, summed by tetrahedra", "program": "dft", "known_error": "On 20 ferromagnetic metals in our tests, given their measured structures and orders, it had the measured easy direction for 16 and the anisotropy constant within a factor of two for 10, but another order can reverse its sign. r²SCAN has no unique form for spins that can tilt. On 60 random magnets with small cells, in the DFT code but with smearing, older PAW data and coarser k-meshes, the spin–orbit part in its multicollinear form, which we trust less, differed from the projected form's by a median of 21%, and had the other sign for 6. In the projected form, second variation came within 10% of self-consistent runs for 56 of the 58 of those that had both."}, "notes": ["The anisotropy is for 0 K, and includes the dipolar energy. We haven't tested the orbital moments against measurements.", "The remaining notes are on the crystal's structure and ground state.", "r²SCAN can give a metal moments that are too large, or that the real one lacks, and can choose the wrong order."], "caution": "Some of these results are doubtful; see the notes after them.", "values": {"anisotropy_constant_MJ_per_m3": -0.042, "anisotropy_energy_meV_per_magnetic_atom": -0.025, "easy_plane_at_right_angles_to": "c", "direction_is_clear_of_the_k_point_error": false, "orbital_moments_μB": {"spins along c": {"Cr": 0.003, "Rh": 0.021, "P": 0.001}, "spins along a": {"Cr": 0.009, "Rh": 0.002, "P": 0.003}}}, "structure": {"cell": {"a": 3.954, "c": 11.845}, "sites": [["Sr", "2a", 0, 0, 0], ["Cr", "2c", 0, 0.5, 0.25], ["Rh", "2d", 0, 0.5, 0.75], ["P", "4e", 0, 0, 0.3567]], "relaxed_in": "r²SCAN", "starting_structure": "a calculated one from the Alexandria database"}, "ground_state": {"method": "r²SCAN", "program": "dft", "energy_above_hull_meV_per_atom": 0, "magnetic_order": "antiferromagnetic"}, "notes_on_the_results": {"notes": ["In the calculated order, spins are parallel out to 5.59 Å, and opposed in all of the Cr–Cr pairs at 6.55 Å and in none at 7.91 Å. The real crystal's pattern can be another.", "Spin–orbit coupling is added to the collinear state by second variation. In r²SCAN the spin moments within atomic spheres are Cr ±2.37, Rh ±0.21, P ±0.11 μB.", "The spins come out lying in the plane at right angles to c. Along c they cost 0.0246 meV per magnetic atom more, so K = −0.042 MJ/m³, to within about 0.040 from the k-points and how they are summed. K is too near its error, so which direction is easier isn't settled.", "In meV per magnetic atom, the energy along a less that along c is made of +0.045 from spin–orbit coupling in second variation with smearing, −0.047 from removing the smearing and −0.023 from the dipolar fields between the atoms (without a sample's shape). Half the change in each element's spin–orbit energy is Sr +0.026, Cr +0.243, Rh −0.257, P +0.018. That splits what two elements cause together equally between them, and would add up to the first part if second order were exact. The shares leave out what removing the smearing adds, so they are at best a rough guide to which element causes the anisotropy.", "Orbital moments are means over a site's atoms, projected on orthogonalised (Löwdin) atomic orbitals, in second variation, and positive where parallel to the atom's spin.", "The elements' parts nearly cancel, so second variation may be far off a self-consistent result.", "The dipolar part is summed over the spin density of the run without spin–orbit coupling. It leaves out each atom's field on itself, taking an atom to be all the points that lie nearest to it. With touching spheres as the atoms, it would be −0.0176 meV per magnetic atom, in place of −0.0226.", "In its projected form, r²SCAN sees the spin density only along the direction that is being tested, so a tilt of the spins away from that direction has no exchange field.", "The finest k-mesh has 1,600 points. The directions' energies are summed on it by tetrahedra, which have no smearing but converge more slowly with the k-mesh. The density, the spin and orbital moments and the elements' shares have a Gaussian smearing of 0.1 eV. The PAW data and the cutoff, of 528 eV, are the defaults of the DFT code."]}, "run_times": {"this_property": ["r²SCAN single point (10 atoms, 200 k-points, spin-polarised): 18 s on 4 vCPUs (Intel Xeon).", "NumPy and SciPy, dipolar sum over the spin density: 4 s on 4 vCPUs (Intel Xeon).", "r²SCAN single point with force-theorem magnetic anisotropy, continued from the converged state (10 atoms, 200 k-points, 1,600-point k-mesh for the non-self-consistent bands, spin-polarised): 3.6 min on 4 vCPUs (Intel Xeon).", "Together these used 16 vCPU-minutes."]}}